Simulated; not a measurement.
{"formula": "HoGa", "space_group": "Cmcm", "property": "electric field gradients and quadrupole couplings", "method": {"name": "r²SCAN", "program": "our DFT code", "known_error": "In our tests on 74 crystals, none a known magnet or with a U, 83 quadrupole couplings lay typically 10% from the measured ones, but small ones can be far off, and in four salts with nearly degenerate d orbitals Fe's Mössbauer splittings were mostly 1.6 to 3 times too large."}, "notes": ["The gradients are for atoms at rest. Vzz is the tensor's principal value of largest size. A coupling is the size of eQVzz/h, for the isotope's tabulated quadrupole moment Q (Stone, IAEA, INDC(NDS)-0833, 2021).", "The gradients are those of the magnetic state, whose order, uneven filling of the orbitals or slight distortion can give a site a gradient or an asymmetry that the structure's symmetry forbids. Where it makes a site's atoms differ, the largest is given. An NQR line leaves out the hyperfine field of that order, which would split it.", "In our tests on five metals of lanthanides with 4f in the core, each relaxed in both codes, our DFT code's and VASP's gradients at atoms other than the lanthanide and Pt differed by up to a quarter, and small ones and their asymmetries by more.", "Any hyperfine field from the 4f moments of Ho is left out.", "The remaining notes are on the crystal's structure and ground state.", "Ho is calculated as trivalent, with its 4f electrons held in the core, so their moment and levels are left out. Its PAW file is pslibrary's, regenerated with an added f projector that was set by agreement with VASP."], "caution": "Some of these results are doubtful; see the notes after them.", "values": {"sites": {"Ho": {"Vzz_1e21_V_per_m2": null}, "Ga": {"Vzz_1e21_V_per_m2": 3.33, "asymmetry": 0.97, "Vzz_axis": "along c", "isotope": "69Ga", "quadrupole_coupling_size_MHz": 13.8, "highest_NQR_line_MHz": 7.88}}}, "structure": {"cell": {"a": 4.289, "b": 10.753, "c": 4.034}, "sites": [["Ho", "4c", 0, 0.139, 0.25], ["Ga", "4c", 0, 0.4249, 0.25]], "relaxed_in": "r²SCAN", "starting_structure": "a calculated one from the Materials Project"}, "ground_state": {"method": "r²SCAN", "program": "our DFT code", "energy_above_hull_meV_per_atom": 0, "magnetic_order_without_4f_moments": "ferromagnetic"}, "notes_on_the_results": {"notes": ["In 10²¹ V/m², Vzz comes out as +3.97 (asymmetry 0.17) at Ho. That isn't given as a value, since the 4f electrons are frozen as a round shell, which leaves out their own gradient.", "By Löwdin's projections, Ga's p orbital along the axis of Vzz holds 0.74 electrons, and the two across it 0.91 each on average. These counts move charge from anions to cations, so they compare only between sites with like neighbours, and to about 0.03 electron. In our tests an imbalance of under 0.2 electron followed the gradient poorly.", "Where the asymmetry is near 1, Vzz's sign and axis say little.", "The remaining notes are on the crystal's structure and ground state.", "DFT often gives a metal weak moments, outside its 4f shells, that the real one lacks, so this one's may not be real."]}, "run_times": {"this_property": ["Our DFT code, r²SCAN single point with electric field gradients, 2 runs (4 atoms, spin-polarised): 63 s (4,320 k-points) and 2.0 min (10,890 k-points) on 16 vCPUs (AMD EPYC).", "Our DFT code, r²SCAN single point (4 atoms, 2,304 k-points, spin-polarised): 34 s on 16 vCPUs (AMD EPYC).", "Together these used 58 vCPU-minutes."]}}